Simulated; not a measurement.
{"material": "HfBeSi", "space_group": "P6_3/mmc (194)", "method": "Plane-wave PAW DFT in our DFT code, on a perfect, fully ordered crystal, which may really be disordered, or stable only at another pressure or temperature. The main method, r²SCAN, relaxed it at 0 K within its space group, and searched its primitive cell for a lower electronic or magnetic state. Its Fermi surface is in r²SCAN, PBEsol, LAK (the meta-GGA of Lebeda, Aschebrock and Kümmel), HSE06 and r²SCAN with spin–orbit coupling, all from that structure and any moments, with no further search. Spin–orbit coupling is left out unless it's named. The interpolated bands were cut into sheets at a row of energies, for a thermal mean at 295 K, and Chambers's formula was summed over the electrons' semiclassical orbits on them, without magnetic breakdown. Except in any section on phonons, the scattering isn't calculated. Every state is assumed to have either the same mean free path λ or the same relaxation time, whose size then cancels from the weak-field Hall coefficient. In r²SCAN, PBEsol, LAK, HSE06 and r²SCAN with spin–orbit coupling the sheets are the program's coarser ones, since the run with the usual ones failed. The Hall tensors for assumed scattering in r²SCAN, PBEsol, LAK, HSE06 and r²SCAN with spin–orbit coupling, at 295 K, and any bands' parts of them, come instead from further runs, in which our own code summed the weak-field limit of Chambers's formula over the sheets' triangles, with no orbits. Those sheets were cut at the usual accuracy.", "definitions": "The Hall tensor R is that of E = (R B) × J, and is negative for electrons. Its mean is a third of its trace. The Hall density is 1/|eR|, from that mean, and counts the carriers only for a single round pocket. ρλ is the resistivity times an equal path, and its mean is that of the mean conductivity. The Hall mobility is the size of the mean R over the mean resistivity, so in an anisotropic metal it mixes directions. It's left out where the anisotropy is extreme, or puts it above the mobility for every choice of axes. The ballistic conductance is per area of the named plane. x lies along a, y in the plane of a and b, and z at right angles to both.", "tests": "Our tests, as shares of a Hall tensor's largest component (or of 0.5e-10 m³/C, if that is more), for assumed scattering: in the main method, finer meshes and sheets moved about 4,000 metals' tensors at 0 K by a median 0.3%, about one in 100 by over 10%, and the worst by 56%. Our own sum over the triangles stands in for the orbits where the usual sheets failed, where ρλ differs over tenfold between directions, or where the tensors at 0 and 295 K lie very far apart. In PBEsol, VASP with BoltzTraP2 repeated 131 cells of up to 8 atoms within a median 2.5% for equal paths and 5% for equal times, though a tenth were over about 20% off, and the worst 73%. The finer settings moved the mean transverse magnetoresistance at 100 T nm by a median 0.3% of itself and up to 20%, where it's over 0.001%. HSE06's k-mesh is twice as coarse as the others', and neither it nor the phonons' meshes were tested.", "lab_check": "Our Hall coefficients missed their lab check, which was fixed beforehand for equal paths. In 15 nonmagnetic compounds at room temperature, two of them silicides and none an aluminide, the main method's differed from the measured ones by a median 59%, with one sign wrong, and 5 of 14 elements' signs were wrong too. For equal times the compounds' differed by 57%, with no sign wrong. With the phonons' own scattering they differed by 39%, with no sign wrong, in the 14 that gave a value. Most of the measurements are of films or were read off figures, and three doubtful ones were left out. Other studies of three of our worst misses, which we looked for only afterwards, differ from those used by up to tenfold and lie nearer to ours, so these figures may overstate our errors up to twofold.", "doubts": ["Some of these results are doubtful; see the notes after them."], "with_the_phonons'_scattering": "Its phonons weren't calculated, so its stability is unchecked too.", "Hall_coefficient_at_295_K_for_assumed_scattering_1e-10_m3_C": {"r²SCAN": {"equal_mean_free_paths": {"field along a": 1.21, "field along c": -16.0, "mean": -4.51}, "equal_relaxation_times": {"field along a": -0.741, "field along c": -25.9, "mean": -9.13}}, "PBEsol": {"equal_mean_free_paths": {"field along a": -0.928, "field along c": -16.3, "mean": -6.04}, "equal_relaxation_times": {"field along a": -5.77, "field along c": -28.2, "mean": -13.2}}, "LAK": {"equal_mean_free_paths": {"field along a": 2.35, "field along c": -19.6, "mean": -4.97}, "equal_relaxation_times": {"field along a": 0.699, "field along c": -30.5, "mean": -9.71}}, "HSE06": {"equal_mean_free_paths": {"field along a": -1.28, "field along c": -23.5, "mean": -8.69}, "equal_relaxation_times": {"field along a": -7.59, "field along c": -38.8, "mean": -18.0}}, "r²SCAN with spin–orbit coupling": {"equal_mean_free_paths": {"field along a": 37.5, "field along c": -7.9, "mean": 22.4}, "equal_relaxation_times": {"field along a": 51.0, "field along c": -14.6, "mean": 29.1}}}, "its_mean_for_equal_paths": {"sign": "The methods disagree on its sign.", "range_across_methods_1e-10_m3_C": 31.1, "as_percent_of_their_mean_size": 330.0}, "from_that_mean": {"r²SCAN": {"sign": "as of electrons", "Hall_density_1e22_per_cm3": 1.38, "Hall_density_per_atom": 0.194, "Hall_mobility_for_each_nm_of_path_cm2_V_s": 1.12}, "PBEsol": {"sign": "as of electrons", "Hall_density_1e22_per_cm3": 1.03, "Hall_density_per_atom": 0.145, "Hall_mobility_for_each_nm_of_path_cm2_V_s": 1.51}, "LAK": {"sign": "as of electrons", "Hall_density_1e22_per_cm3": 1.26, "Hall_density_per_atom": 0.176, "Hall_mobility_for_each_nm_of_path_cm2_V_s": 1.19}, "HSE06": {"sign": "as of electrons", "Hall_density_1e22_per_cm3": 0.719, "Hall_density_per_atom": 0.101, "Hall_mobility_for_each_nm_of_path_cm2_V_s": 2.0}, "r²SCAN with spin–orbit coupling": {"sign": "as of holes", "Hall_density_1e22_per_cm3": 0.279, "Hall_density_per_atom": 0.039, "Hall_mobility_for_each_nm_of_path_cm2_V_s": 3.61}}, "by_band_in_r²SCAN_for_equal_paths": {"about": "The bands near the Fermi level, upwards in energy, but for those with next to no part. Two that a screw axis sticks together on a face of the zone count as one.", "bands": [{"percent_of_the_conductivity": 50.2, "part_of_the_mean_Hall_coefficient_1e-10_m3_C": 35.9}, {"percent_of_the_conductivity": 49.8, "part_of_the_mean_Hall_coefficient_1e-10_m3_C": -40.4}]}, "magnetoresistance": {"about": "The rise of the resistivity in a field, in % and to no finer than 0.001, for equal paths. It depends only on the field times the path. A mean is over fields and currents along x, y and z. These values have no lab check.", "transverse_mean": {"r²SCAN": {"100 T nm": 8.8, "1000 T nm": 170.0}, "PBEsol": {"100 T nm": 8.4, "1000 T nm": 170.0}, "LAK": {"100 T nm": 9.3, "1000 T nm": 170.0}, "HSE06": {"100 T nm": 9.8, "1000 T nm": 180.0}, "r²SCAN with spin–orbit coupling": {"100 T nm": 6.8, "1000 T nm": 160.0}}, "longitudinal_mean": {"r²SCAN": {"100 T nm": 5.8, "1000 T nm": 62.0}, "PBEsol": {"100 T nm": 5.6, "1000 T nm": 63.0}, "LAK": {"100 T nm": 6.2, "1000 T nm": 64.0}, "HSE06": {"100 T nm": 6.5, "1000 T nm": 65.0}, "r²SCAN with spin–orbit coupling": {"100 T nm": 3.3, "1000 T nm": 41.0}}, "in_r²SCAN_at_100_T_nm": {"field along x": {"current along x": 6.3, "current along y": 11.0, "current along z": 7.8}, "field along y": {"current along x": 11.0, "current along y": 5.6, "current along z": 7.5}, "field along z": {"current along x": 7.7, "current along y": 7.7, "current along z": 5.4}}}, "Fermi_surface": {"r²SCAN": {"rho_lambda_1e-16_ohm_m2": {"along a": 41.3, "along c": 38.8, "mean": 40.5}, "mean_speed_1e5_m_s": 6.52, "ballistic_conductance_1e15_S_m2": {"(0001)": 0.19, "(10-10)": 0.183, "(11-20)": 0.181, "(10-11)": 0.185}}, "PBEsol": {"rho_lambda_1e-16_ohm_m2": {"along a": 41.0, "along c": 37.9, "mean": 39.9}, "mean_speed_1e5_m_s": 6.07, "ballistic_conductance_1e15_S_m2": {"(0001)": 0.195, "(10-10)": 0.185, "(11-20)": 0.183, "(10-11)": 0.188}}, "LAK": {"rho_lambda_1e-16_ohm_m2": {"along a": 42.3, "along c": 41.1, "mean": 41.9}, "mean_speed_1e5_m_s": 6.79, "ballistic_conductance_1e15_S_m2": {"(0001)": 0.181, "(10-10)": 0.178, "(11-20)": 0.176, "(10-11)": 0.18}}, "HSE06": {"rho_lambda_1e-16_ohm_m2": {"along a": 44.0, "along c": 42.3, "mean": 43.4}, "mean_speed_1e5_m_s": 7.29, "ballistic_conductance_1e15_S_m2": {"(0001)": 0.176, "(10-10)": 0.172, "(11-20)": 0.169, "(10-11)": 0.173}}, "r²SCAN with spin–orbit coupling": {"rho_lambda_1e-16_ohm_m2": {"along a": 67.2, "along c": 53.7, "mean": 62.0}, "mean_speed_1e5_m_s": 5.36, "ballistic_conductance_1e15_S_m2": {"(0001)": 0.131, "(10-10)": 0.114, "(11-20)": 0.113, "(10-11)": 0.119}}}, "at_0_K": {"Hall_coefficient_1e-10_m3_C": {"r²SCAN": {"equal_mean_free_paths": {"field along a": -1.59, "field along c": -19.3, "mean": -7.5}, "equal_relaxation_times": {"field along a": -4.36, "field along c": -30.1, "mean": -12.9}}, "LAK": {"equal_mean_free_paths": {"field along a": -1.49, "field along c": -26.0, "mean": -9.67}, "equal_relaxation_times": {"field along a": -3.6, "field along c": -36.3, "mean": -14.5}}, "HSE06": {"equal_mean_free_paths": {"field along a": -5.48, "field along c": -30.2, "mean": -13.7}, "equal_relaxation_times": {"field along a": -11.9, "field along c": -44.3, "mean": -22.7}}, "r²SCAN with spin–orbit coupling": {"equal_mean_free_paths": {"field along a": 73.0, "field along c": 13.6, "mean": 53.2}, "equal_relaxation_times": {"field along a": 82.7, "field along c": 0.037, "mean": 55.1}}}, "largest_change_of_a_component_with_finer_meshes_and_sheets_in_r²SCAN": {"equal_mean_free_paths": {"1e-10_m3_C": 0.063, "percent_of_the_largest_component": 0.3}, "equal_relaxation_times": {"1e-10_m3_C": 0.1, "percent_of_the_largest_component": 0.3}}}, "copper_calculated_likewise": {"Hall_coefficient_at_295_K_1e-10_m3_C": {"with_the_phonons'_scattering": {"r²SCAN": -0.399, "PBEsol": -0.389, "RPBE": -0.477}, "equal_mean_free_paths": {"r²SCAN": -0.357, "PBEsol": -0.358, "LAK": -0.35, "HSE06": -0.375}, "equal_relaxation_times": {"r²SCAN": -0.452, "PBEsol": -0.453, "LAK": -0.444, "HSE06": -0.472}}, "transverse_magnetoresistance_at_100_T_nm_percent": {"r²SCAN": 0.027, "PBEsol": 0.027, "LAK": 0.027, "HSE06": 0.028}}, "structure_in_r²SCAN": {"conventional_cell": {"lengths_A": [3.6955, 3.6955, 7.1025], "angles_deg": [90.0, 90.0, 120.0]}, "primitive_vectors_A": [[3.6955, 0.0, 0.0], [-1.8478, 3.2004, 0.0], [0.0, 0.0, 7.1025]], "fractional_sites": [["Hf", 0.0, 0.0, 0.0], ["Hf", 0.0, 0.0, 0.5], ["Be", 0.3333, 0.6667, 0.25], ["Be", 0.6667, 0.3333, 0.75], ["Si", 0.3333, 0.6667, 0.75], ["Si", 0.6667, 0.3333, 0.25]]}, "notes_on_the_results": {"doubts": ["For a field along at least one axis, the Hall coefficient's sign depends on the scattering.", "In r²SCAN its bands' parts of the mean Hall coefficient for equal paths nearly cancel, so unequal scattering could change even its sign."]}, "run_times": ["r²SCAN relaxation of the crystal, with a search for lower electronic states, in our DFT code (6 atoms): 42 s on 32 vCPUs (Intel Xeon).", "r²SCAN Fermi sheets at 295 K, with their orbits in a magnetic field, in our DFT code, in which at least one calculation stopped for want of memory: 62 s on 16 vCPUs (Intel Xeon).", "r²SCAN Fermi sheets at 295 K, with their orbits in a magnetic field, in our DFT code (6 atoms): 35 s on 16 vCPUs (Intel Xeon).", "r²SCAN Fermi sheets at 0 K, with their orbits in a magnetic field, in our DFT code, 2 runs (6 atoms): 28 to 45 s each on 16 vCPUs (AMD EPYC).", "PBEsol Fermi sheets at 295 K, with their orbits in a magnetic field, in our DFT code, in which at least one calculation stopped for want of memory: 28 s on 16 vCPUs (AMD EPYC).", "PBEsol Fermi sheets at 295 K, with their orbits in a magnetic field, in our DFT code (6 atoms): 28 s on 16 vCPUs (AMD EPYC).", "LAK Fermi sheets at 295 K, with their orbits in a magnetic field, in our DFT code, in which at least one calculation stopped for want of memory: 51 s on 16 vCPUs (Intel Xeon).", "LAK Fermi sheets at 295 K, with their orbits in a magnetic field, in our DFT code (6 atoms): 63 s on 16 vCPUs (Intel Xeon).", "LAK Fermi sheets at 0 K, with their orbits in a magnetic field, in our DFT code (6 atoms): 78 s on 16 vCPUs (Intel Xeon).", "HSE06 Fermi sheets at 295 K, with their orbits in a magnetic field, in our DFT code, in which at least one calculation stopped for want of memory: 51 s on 16 vCPUs (AMD EPYC).", "HSE06 Fermi sheets at 295 K, with their orbits in a magnetic field, in our DFT code (6 atoms): 35 s on 16 vCPUs (Intel Xeon).", "HSE06 Fermi sheets at 0 K, with their orbits in a magnetic field, in our DFT code (6 atoms): 40 s on 16 vCPUs (Intel Xeon).", "r²SCAN with spin–orbit coupling Fermi sheets at 295 K, with their orbits in a magnetic field, in our DFT code, in which at least one calculation stopped for want of memory: 213 s on 16 vCPUs (AMD EPYC).", "r²SCAN with spin–orbit coupling Fermi sheets at 295 K, with their orbits in a magnetic field, in our DFT code (6 atoms): 64 s on 16 vCPUs (Intel Xeon).", "r²SCAN with spin–orbit coupling Fermi sheets at 0 K, with their orbits in a magnetic field, in our DFT code (6 atoms): 65 s on 16 vCPUs (Intel Xeon).", "r²SCAN Fermi sheets at 295 K, for the sum over their triangles, in our DFT code (6 atoms): 240 s on 16 vCPUs (Intel Xeon).", "PBEsol Fermi sheets at 295 K, for the sum over their triangles, in our DFT code (6 atoms): 143 s on 16 vCPUs (AMD EPYC).", "LAK Fermi sheets at 295 K, for the sum over their triangles, in our DFT code (6 atoms): 99 s on 16 vCPUs (AMD EPYC).", "HSE06 Fermi sheets at 295 K, for the sum over their triangles, in our DFT code (6 atoms): 179 s on 16 vCPUs (Intel Xeon).", "r²SCAN with spin–orbit coupling Fermi sheets at 295 K, for the sum over their triangles, in our DFT code (6 atoms): 897 s on 16 vCPUs (Intel Xeon)."]}